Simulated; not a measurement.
{"material": "β-Ga₂O₃/β-Al₀.₂₅In₀.₂₅Ga₁.₅O₃ on β-Ga₂O₃(001)", "family": "junctions of β-Ga₂O₃'s alloys", "design": {"substrate": "beta-Ga2O3", "face": "001", "first": "beta-Ga2O3", "second": "beta-Al0.25In0.25Ga1.5O3"}, "junction": "β-Ga₂O₃/β-Al₀.₂₅In₀.₂₅Ga₁.₅O₃ on β-Ga₂O₃(001)", "structure": "β-gallia", "substrate": "β-Ga₂O₃", "face": "(001)", "method": {"program": "dft", "version": "0.2.0 for most permittivities and relaxations of superlattices", "settings": "PAW at 520 eV. Each layer is relaxed in r²SCAN as a strained bulk crystal. Its band edges are those of a dielectric-dependent hybrid, which is PBE0 with its share of exact exchange set once to the inverse of the layer's electronic permittivity in r²SCAN. r²SCAN adds the shifts from a finer k-mesh and from spin–orbit coupling. The potentials at the atoms of an r²SCAN superlattice line up the two layers, whose middles are held while the interfaces relax, and the barriers are the mean of its two interfaces'."}, "check_against_measurements": {"summary": "The barrier for electrons was compared with 10 measured junctions of β-(Al,Ga)₂O₃ on β-Ga₂O₃ (Bhuiyan et al., 2020, 2021 and 2023; Wakabayashi et al., 2018), each a valence offset from photoemission plus measured gaps, with up to 52% Al, which was rounded to eighths. Its mean error was 0.07 eV in a value and 0.12 eV in a change between two junctions, but nine of the ten come from one laboratory and are uncertain by 0.15 to 0.2 eV, and four are on (100), which isn't offered here since its calculated value depends by up to 0.2 eV on where the alloy's cell is cut. The barrier for holes, on which the type of alignment rests, failed its check, and the face's effect, alloys with In or more Al, other substrates and the gaps are unchecked.", "properties": {"barrier for electrons": {"bar": "met", "least_change_taken_as_resolved": "0.2 eV"}}, "failed": {"barrier for holes": "an error in a change of 0.133 eV, against a bar of 0.06 and 0.125 for predicting no change"}}, "warnings": "An alloy is one small ordered cell, the interfaces are undoped, and the atoms don't vibrate. Whether a layer could be grown, or would relax its strain, separate or take another structure, is untested.", "definitions": "The barrier for electrons is the second layer's conduction edge less the first's, and that for holes is the first's valence edge less the second's. Of the four methods, the last is the result, and the only one that the check against measurements speaks of. The substrate only sets the lattice in the plane. Strain is positive under tension, against a lattice that in an alloy is interpolated linearly between calculated ones.", "barriers_from_the_first_layer_into_the_second_eV": {"r²SCAN": {"electrons": 0.012, "holes": -0.038}, "HSE06": {"electrons": -0.016, "holes": -0.041}, "dielectric-dependent hybrid": {"electrons": 0.002, "holes": -0.007}, "that hybrid with spin–orbit coupling": {"electrons": 0.003, "holes": -0.007}}, "calculated_alignment": "between straddling and staggered, as one barrier is under 0.1 eV", "layers": [{"material": "β-Ga₂O₃", "is_an_ordered_model_of_an_alloy": false, "strains_along_the_cell_vectors_in_the_plane_percent": [0.0, 0.0], "principal_strains_in_the_plane_percent": [0.0, 0.0], "strain_along_the_growth_percent": -0.01, "mean_bonds_A": {"Ga–O": 1.998, "Ga–O in tetrahedra": 1.844}, "electronic_permittivity_r2scan": 3.77, "share_of_exact_exchange": 0.265, "orbitals_of_the_edges_r2scan": {"valence": {"O 2p": 0.986, "Ga 4p": 0.005, "Ga 3d": 0.007}, "conduction": {"O 2s": 0.318, "O 2p": 0.009, "Ga 4s": 0.66, "Ga 4p": 0.012}}, "gap_eV": {"r²SCAN": 3.023, "HSE06": 4.17, "dielectric-dependent hybrid": 5.04, "that hybrid with spin–orbit coupling": 5.041}, "structure_before_relaxing_A": {"symbols": ["O", "O", "O", "O", "O", "O", "O", "O", "O", "O", "O", "O", "Ga", "Ga", "Ga", "Ga", "Ga", "Ga", "Ga", "Ga"], "cell": [[12.254, 0.0, 0.0], [0.0, 3.039, 0.0], [-1.386625, 0.0, 5.641077]], "positions": [[1.869381, 0.0, 0.620518], [7.996381, 1.5195, 0.620518], [5.721621, 0.0, 1.449757], [11.848621, 1.5195, 1.449757], [9.528103, 0.0, 2.465151], [3.401103, 1.5195, 2.465151], [1.339272, 0.0, 3.175926], [7.466272, 1.5195, 3.175926], [5.145753, 0.0, 4.19132], [-0.981247, 1.5195, 4.19132], [8.997993, 0.0, 5.020559], [2.870993, 1.5195, 5.020559], [7.65224, 0.0, 1.771298], [1.52524, 1.5195, 1.771298], [3.215135, 0.0, 3.869779], [9.342135, 1.5195, 3.869779], [10.866882, 0.0, 1.156421], [4.739882, 1.5195, 1.156421], [0.000493, 0.0, 4.484656], [6.127493, 1.5195, 4.484656]]}, "structure_after_relaxing_A": {"symbols": ["O", "O", "O", "O", "O", "O", "O", "O", "O", "O", "O", "O", "Ga", "Ga", "Ga", "Ga", "Ga", "Ga", "Ga", "Ga"], "cell": [[12.254, 0.0, 0.0], [0.0, 3.039, 0.0], [-1.386338, 0.0, 5.640738]], "positions": [[1.861229, -0.0, 0.615715], [7.988229, 1.5195, 0.615715], [5.726313, -0.0, 1.445238], [11.853313, 1.5195, 1.445238], [9.524832, -0.0, 2.462098], [3.397832, 1.5195, 2.462098], [1.34283, -0.0, 3.178639], [7.46983, 1.5195, 3.178639], [5.141349, -0.0, 4.1955], [-0.985651, 1.5195, 4.1955], [9.006433, -0.0, 5.025023], [2.879433, 1.5195, 5.025023], [7.636168, -0.0, 1.773907], [1.509168, 1.5195, 1.773907], [3.231494, -0.0, 3.866831], [9.358494, 1.5195, 3.866831], [10.86025, -0.0, 1.157464], [4.73325, 1.5195, 1.157464], [0.007411, -0.0, 4.483274], [6.134411, 1.5195, 4.483274]]}}, {"material": "β-Al₀.₂₅In₀.₂₅Ga₁.₅O₃", "is_an_ordered_model_of_an_alloy": true, "strains_along_the_cell_vectors_in_the_plane_percent": [-1.02, -1.01], "principal_strains_in_the_plane_percent": [-1.02, -1.01], "strain_along_the_growth_percent": 0.82, "mean_bonds_A": {"In–O": 2.133, "Al–O": 1.945, "Ga–O": 2.001, "Ga–O in tetrahedra": 1.843}, "electronic_permittivity_r2scan": 3.7, "share_of_exact_exchange": 0.27, "orbitals_of_the_edges_r2scan": {"valence": {"O 2p": 0.981, "Ga 4p": 0.007, "Ga 3d": 0.005}, "conduction": {"O 2s": 0.305, "O 2p": 0.037, "In 5s": 0.124, "Al 3s": 0.037, "Ga 4s": 0.48, "Ga 4p": 0.015}}, "gap_eV": {"r²SCAN": 2.997, "HSE06": 4.113, "dielectric-dependent hybrid": 5.035, "that hybrid with spin–orbit coupling": 5.036}, "structure_before_relaxing_A": {"symbols": ["O", "O", "O", "O", "O", "O", "O", "O", "O", "O", "O", "O", "In", "Al", "Ga", "Ga", "Ga", "Ga", "Ga", "Ga"], "cell": [[12.254, 0.0, 0.0], [0.0, 3.039, 0.0], [-1.356653, 0.0, 5.714983]], "positions": [[1.872678, 0.0, 0.628648], [7.999678, 1.5195, 0.628648], [5.729324, 0.0, 1.468751], [11.856324, 1.5195, 1.468751], [9.541201, 0.0, 2.497448], [3.414201, 1.5195, 2.497448], [1.356146, 0.0, 3.217535], [7.483146, 1.5195, 3.217535], [5.168023, 0.0, 4.246232], [-0.958977, 1.5195, 4.246232], [9.024669, 0.0, 5.086335], [2.897669, 1.5195, 5.086335], [7.661651, 0.0, 1.794505], [1.534651, 1.5195, 1.794505], [3.235696, 0.0, 3.920478], [9.362696, 1.5195, 3.920478], [10.873026, 0.0, 1.171571], [4.746026, 1.5195, 1.171571], [0.024321, 0.0, 4.543411], [6.151321, 1.5195, 4.543411]]}, "structure_after_relaxing_A": {"symbols": ["O", "O", "O", "O", "O", "O", "O", "O", "O", "O", "O", "O", "In", "Al", "Ga", "Ga", "Ga", "Ga", "Ga", "Ga"], "cell": [[12.254, 0.0, 0.0], [0.0, 3.039, 0.0], [-1.344973, 0.0, 5.726846]], "positions": [[1.863826, -0.0, 0.700384], [8.060545, 1.5195, 0.471579], [5.551472, -0.0, 1.361045], [11.958972, 1.5195, 1.504156], [9.684866, 0.0, 2.599188], [3.313929, 1.5195, 2.453299], [1.331437, -0.0, 3.173533], [7.534432, 1.5195, 3.350351], [5.105568, -0.0, 4.176462], [-0.862609, 1.5195, 4.330888], [9.162024, 0.0, 5.180078], [2.814063, 1.5195, 5.012792], [7.634461, -0.0, 1.816306], [1.510571, 1.5195, 1.824376], [3.195751, -0.0, 3.849309], [9.488, 1.5195, 4.024526], [10.966371, 0.0, 1.237881], [4.564347, 1.5195, 1.074418], [0.121343, 0.0, 4.620053], [6.090899, 1.5195, 4.50784]]}}], "superlattice": {"thicknesses_A": {"β-Al₀.₂₅In₀.₂₅Ga₁.₅O₃": 14.3, "β-Ga₂O₃": 14.1}, "atoms_held": [1, 4, 7, 10, 13, 16, 19, 21, 23, 25, 26, 28, 31, 34, 37, 39, 41, 44, 46, 48, 51, 53, 54, 56, 58, 60, 63, 66, 69, 72, 75, 78, 80, 82, 85, 88, 91, 93, 95, 98], "structure_before_relaxing_A": {"symbols": ["O", "O", "O", "O", "O", "O", "O", "O", "O", "O", "O", "O", "O", "O", "O", "O", "O", "O", "O", "O", "O", "O", "O", "O", "O", "O", "O", "O", "O", "O", "In", "In", "In", "Al", "Al", "Al", "Ga", "Ga", "Ga", "Ga", "Ga", "Ga", "Ga", "Ga", "Ga", "Ga", "Ga", "Ga", "Ga", "Ga", "O", "O", "O", "O", "O", "O", "O", "O", "O", "O", "O", "O", "O", "O", "O", "O", "O", "O", "O", "O", "O", "O", "O", "O", "O", "O", "O", "O", "O", "O", "Ga", "Ga", "Ga", "Ga", "Ga", "Ga", "Ga", "Ga", "Ga", "Ga", "Ga", "Ga", "Ga", "Ga", "Ga", "Ga", "Ga", "Ga", "Ga", "Ga"], "cell": [[12.254, 0.0, 0.0], [0.0, 3.039, 0.0], [5.425722, 0.0, 28.41896]], "positions": [[1.863826, 0.0, 0.700384], [12.772853, 0.0, 6.42723], [11.42788, 0.0, 12.154076], [8.060545, 1.5195, 0.471579], [6.715572, 1.5195, 6.198425], [5.370599, 1.5195, 11.925271], [5.551472, 0.0, 1.361045], [4.206499, 0.0, 7.087891], [2.861526, 0.0, 12.814737], [11.958972, 1.5195, 1.504156], [10.613999, 1.5195, 7.231002], [9.269026, 1.5195, 12.957848], [9.684866, 0.0, 2.599188], [8.339893, 0.0, 8.326034], [6.99492, 0.0, 14.05288], [3.313929, 1.5195, 2.453299], [1.968956, 1.5195, 8.180145], [12.877983, 1.5195, 13.906991], [1.331437, 0.0, 3.173533], [12.240464, 0.0, 8.900379], [7.534432, 1.5195, 3.350351], [6.189459, 1.5195, 9.077197], [5.105568, 0.0, 4.176462], [3.760595, 0.0, 9.903308], [11.391391, 1.5195, 4.330888], [10.046418, 1.5195, 10.057734], [9.162024, 0.0, 5.180078], [7.817051, 0.0, 10.906924], [2.814063, 1.5195, 5.012792], [13.72309, 1.5195, 10.739638], [7.634461, 0.0, 1.816306], [6.289488, 0.0, 7.543152], [4.944515, 0.0, 13.269998], [1.510571, 1.5195, 1.824376], [12.419598, 1.5195, 7.551222], [11.074625, 1.5195, 13.278068], [3.195751, 0.0, 3.849309], [1.850778, 0.0, 9.576155], [9.488, 1.5195, 4.024526], [8.143027, 1.5195, 9.751372], [10.966371, 0.0, 1.237881], [9.621398, 0.0, 6.964727], [8.276425, 0.0, 12.691573], [4.564347, 1.5195, 1.074418], [3.219374, 1.5195, 6.801264], [14.128401, 1.5195, 12.52811], [12.375343, 0.0, 4.620053], [11.03037, 0.0, 10.346899], [6.090899, 1.5195, 4.50784], [4.745926, 1.5195, 10.234686], [10.059628, 0.0, 17.753199], [8.67329, 0.0, 23.393937], [3.932628, 1.5195, 17.753199], [14.80029, 1.5195, 23.393937], [13.924712, 0.0, 18.582722], [12.538374, 0.0, 24.22346], [7.797712, 1.5195, 18.582722], [6.411374, 1.5195, 24.22346], [5.469231, 0.0, 19.599582], [16.336893, 0.0, 25.24032], [11.596231, 1.5195, 19.599582], [10.209893, 1.5195, 25.24032], [10.927567, 0.0, 14.675385], [9.541229, 0.0, 20.316123], [8.154891, 0.0, 25.956861], [4.800567, 1.5195, 14.675385], [15.668229, 1.5195, 20.316123], [14.281891, 1.5195, 25.956861], [14.726086, 0.0, 15.692246], [13.339748, 0.0, 21.332984], [11.95341, 0.0, 26.973722], [8.599086, 1.5195, 15.692246], [7.212748, 1.5195, 21.332984], [5.82641, 1.5195, 26.973722], [6.33717, 0.0, 16.521769], [4.950832, 0.0, 22.162507], [15.818494, 0.0, 27.803245], [12.46417, 1.5195, 16.521769], [11.077832, 1.5195, 22.162507], [9.691494, 1.5195, 27.803245], [15.834567, 0.0, 18.911391], [14.448229, 0.0, 24.552129], [9.707567, 1.5195, 18.911391], [8.321229, 1.5195, 24.552129], [12.816231, 0.0, 15.363577], [11.429893, 0.0, 21.004315], [10.043555, 0.0, 26.645053], [6.689231, 1.5195, 15.363577], [5.302893, 1.5195, 21.004315], [16.170555, 1.5195, 26.645053], [6.804649, 0.0, 18.294948], [5.418311, 0.0, 23.935686], [12.931649, 1.5195, 18.294948], [11.545311, 1.5195, 23.935686], [9.592148, 0.0, 15.98002], [8.20581, 0.0, 21.620758], [6.819472, 0.0, 27.261496], [3.465148, 1.5195, 15.98002], [14.33281, 1.5195, 21.620758], [12.946472, 1.5195, 27.261496]]}, "structure_after_relaxing_A": {"symbols": ["O", "O", "O", "O", "O", "O", "O", "O", "O", "O", "O", "O", "O", "O", "O", "O", "O", "O", "O", "O", "O", "O", "O", "O", "O", "O", "O", "O", "O", "O", "In", "In", "In", "Al", "Al", "Al", "Ga", "Ga", "Ga", "Ga", "Ga", "Ga", "Ga", "Ga", "Ga", "Ga", "Ga", "Ga", "Ga", "Ga", "O", "O", "O", "O", "O", "O", "O", "O", "O", "O", "O", "O", "O", "O", "O", "O", "O", "O", "O", "O", "O", "O", "O", "O", "O", "O", "O", "O", "O", "O", "Ga", "Ga", "Ga", "Ga", "Ga", "Ga", "Ga", "Ga", "Ga", "Ga", "Ga", "Ga", "Ga", "Ga", "Ga", "Ga", "Ga", "Ga", "Ga", "Ga"], "cell": [[12.254, 0.0, 0.0], [0.0, 3.039, 0.0], [5.425722, 0.0, 28.41896]], "positions": [[1.836589, -0.0, 0.702772], [12.772853, 0.0, 6.42723], [11.440319, 0.0, 12.150905], [8.119839, 1.5195, 0.471243], [6.715572, 1.5195, 6.198425], [5.355963, 1.5195, 11.91791], [5.568291, -0.0, 1.414431], [4.206499, 0.0, 7.087891], [2.832876, -0.0, 12.804693], [11.944004, 1.5195, 1.488331], [10.613999, 1.5195, 7.231002], [9.276911, 1.5195, 12.955357], [9.692067, -0.0, 2.605154], [8.339893, 0.0, 8.326034], [6.968131, 0.0, 14.001358], [3.305271, 1.5195, 2.458621], [1.968956, 1.5195, 8.180145], [12.877458, 1.5195, 13.925098], [1.324978, -0.0, 3.172419], [12.240464, 0.0, 8.900379], [7.536343, 1.5195, 3.349974], [6.189459, 1.5195, 9.077197], [5.099341, -0.0, 4.192477], [3.760595, 0.0, 9.903308], [11.392108, 1.5195, 4.335025], [10.046418, 1.5195, 10.057734], [9.162024, 0.0, 5.180078], [7.815552, 0.0, 10.900429], [2.814063, 1.5195, 5.012792], [13.713339, 1.5195, 10.735774], [7.653321, 0.0, 1.807008], [6.289488, 0.0, 7.543152], [4.901874, 0.0, 13.248267], [1.495897, 1.5195, 1.825267], [12.419598, 1.5195, 7.551222], [11.088203, 1.5195, 13.27186], [3.192091, -0.0, 3.851319], [1.850778, 0.0, 9.576155], [9.487605, 1.5195, 4.02331], [8.143027, 1.5195, 9.751372], [10.948644, 0.0, 1.220399], [9.621398, 0.0, 6.964727], [8.278322, 0.0, 12.675048], [4.589305, 1.5195, 1.115725], [3.219374, 1.5195, 6.801264], [14.104365, 1.5195, 12.525478], [12.375343, 0.0, 4.620053], [11.032982, 0.0, 10.340863], [6.090899, 1.5195, 4.50784], [4.743557, 1.5195, 10.224481], [10.08274, 0.0, 17.760187], [8.67329, 0.0, 23.393937], [3.914952, 1.5195, 17.756458], [14.80029, 1.5195, 23.393937], [13.924712, 0.0, 18.582722], [12.544201, -0.0, 24.232155], [7.797712, 1.5195, 18.582722], [6.40673, 1.5195, 24.205494], [5.469231, 0.0, 19.599582], [16.352654, -0.0, 25.258056], [11.596231, 1.5195, 19.599582], [10.201459, 1.5195, 25.224694], [10.90747, 0.0, 14.626222], [9.541229, 0.0, 20.316123], [8.135344, 0.0, 25.946124], [4.807761, 1.5195, 14.785152], [15.668229, 1.5195, 20.316123], [14.307018, 1.5195, 25.948827], [14.697861, 0.0, 15.64157], [13.339748, 0.0, 21.332984], [11.914546, -0.0, 26.959888], [8.641123, 1.5195, 15.725042], [7.212748, 1.5195, 21.332984], [5.871771, 1.5195, 26.993042], [6.372163, 0.0, 16.538752], [4.950832, 0.0, 22.162507], [15.90739, -0.0, 27.85209], [12.459807, 1.5195, 16.507556], [11.077832, 1.5195, 22.162507], [9.610892, 1.5195, 27.756004], [15.834567, 0.0, 18.911391], [14.472023, 0.0, 24.557347], [9.707567, 1.5195, 18.911391], [8.302223, 1.5195, 24.552641], [12.779555, 0.0, 15.332968], [11.429893, 0.0, 21.004315], [10.01275, 0.0, 26.612366], [6.746583, 1.5195, 15.401567], [5.302893, 1.5195, 21.004315], [16.208774, 1.5195, 26.688169], [6.812013, -0.0, 18.310708], [5.418311, 0.0, 23.935686], [12.923679, 1.5195, 18.291143], [11.545311, 1.5195, 23.935686], [9.628284, 0.0, 15.98367], [8.20581, 0.0, 21.620758], [6.85237, -0.0, 27.324634], [3.411995, 1.5195, 16.006342], [14.33281, 1.5195, 21.620758], [12.926396, 1.5195, 27.186662]]}}, "run_times": ["r²SCAN relaxation of a strained layer in the DFT code (20 atoms): 25 s on 16 vCPUs (AMD EPYC).", "r²SCAN bands and permittivity of a strained layer in the DFT code (20 atoms): 334 s on 16 vCPUs (AMD EPYC).", "r²SCAN, HSE06, dielectric-dependent hybrid and spin–orbit levels of a strained layer in the DFT code (20 atoms): 135 s on 16 vCPUs (Intel Xeon).", "r²SCAN relaxation of a strained layer in the DFT code (20 atoms): 63 s on 16 vCPUs (Intel Xeon).", "r²SCAN bands and permittivity of a strained layer in the DFT code (20 atoms): 110 s on 16 vCPUs (AMD EPYC).", "r²SCAN, HSE06, dielectric-dependent hybrid and spin–orbit levels of a strained layer in the DFT code (20 atoms): 191 s on 16 vCPUs (AMD EPYC).", "r²SCAN relaxation of the superlattice (100 atoms): 74 s on 16 vCPUs (AMD EPYC)."]}